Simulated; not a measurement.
{"formula": "Sr4RhTaO8", "space_group": "Cmmm", "property": "point defect", "of": {"defect": "Rh vacancy"}, "method": {"name": "HSE06 supercell at one k-point, with the atoms held where r²SCAN left them after a search in PBEsol, and corrected for its size", "program": "VASP 6.6.1, with our DFT code for the band gap and the permittivities, and pydefect 0.10.1 for the correction", "known_error": "This sort of defect wasn't checked systematically, but donors' levels deeper than 0.1 eV were 0.3 eV from measured ones on average, and anion vacancies' 0.5 eV; it binds localised holes less deeply than our study in r²SCAN, by up to 2 eV in the widest gaps."}, "notes": ["Charges from +1 to −3 were calculated, in a supercell of 84 atoms whose images lie 11.1 Å apart. There, at one mean-value k-point, away from Γ, VASP relaxed 26 defect structures with PBEsol, and then, with r²SCAN, the best at each charge that the defect held. A relaxation stops, often at its first step in the second functional, once it is predicted to gain under 4 meV more in the first or 8 meV in the second, and that gain is counted. One that runs out of steps may have up to 50 meV left. The size correction (after Kumagai and Oba) uses a static permittivity of 13 to 21 by axis.", "In such a compound of Rh and Ta, HSE06's gap may be too wide as well as too narrow, and the levels' depths err with it.", "The remaining notes are on the crystal's structure and ground state.", "In our tests on compounds of Rh, Ir, Pd, Pt or Au with oxygen or a halogen, the gap in r²SCAN was typically 30 to 50% narrower than HSE06's, which may itself be too wide."], "caution": "Some of these results are doubtful; see the notes after them.", "structure": {"cell": {"a": 5.574, "b": 12.697, "c": 5.568}, "sites": [["Sr", "4i", 0, 0.3524, 0], ["Sr", "4j", 0, 0.1453, 0.5], ["Rh", "2a", 0, 0, 0], ["Ta", "2c", 0.5, 0, 0.5], ["O", "4i", 0, 0.1642, 0], ["O", "4j", 0, 0.34, 0.5], ["O", "8o", 0.2529, 0, 0.2539]], "relaxed_in": "r²SCAN", "starting_structure": "a guess, made by putting other elements into another crystal's structure, and relaxing or resizing it with learned potentials"}, "values": {"host_band_gap_eV": 3.5, "stable_charges": null, "transition_levels": [{"charges": "0/-1", "above_valence_band_eV": null, "below_conduction_band_eV": null}, {"charges": "-1/-2", "above_valence_band_eV": null, "below_conduction_band_eV": null}, {"charges": "-2/-3", "above_valence_band_eV": 0.96, "below_conduction_band_eV": 2.54}]}, "ground_state": {"method": "r²SCAN", "program": "our DFT code", "energy_above_hull_meV_per_atom": 0, "magnetic_order": "none"}, "notes_on_the_results": {"notes": ["VASP then ran HSE06 on two of the defect's structures and on the perfect cell, with the atoms held. Those are the states that were stable in r²SCAN or might become so, and the hybrid hasn't tested any other charge. The valence-band top is the perfect cell's highest level, moved by r²SCAN's step from its k-point to the true top, and the gap of 3.5 eV is HSE06's by our DFT code. These values leave out spin–orbit coupling, which hardly changes the ground state's gap.", "As the Fermi level rises through the gap, the defect's charge seems to go from 0 to −1, then −2, then −3. (0/−1) isn't settled: at a charge of 0, a further hole may well be held like the one before it, but this method can't show by how much. (−1/−2) isn't settled: at a charge of −1, a further hole may well be held like the one before it, but this method can't show by how much. (−2/−3) lies 0.96 eV above the valence-band top and 2.54 eV below the conduction-band bottom. It isn't known whether the defect can turn positive.", "Counting from the valence-band top, the study from r²SCAN's energies, in the same gap, has (0/−1) not settled; (−1/−2) not settled; (−2/−3) at 1.07 eV. That study's energy at a charge of −2 isn't plain r²SCAN's, whose self-interaction tends to spread a carrier. The trapped hole's energy is taken from its orbital, as calculated in the same structure without that carrier. Not all of that study's levels are settled.", "At a charge of −3, its 6 nearest O (at first 2.00 to 2.09 Å away) move by up to 0.3 Å outwards. At a charge of −2, with one unpaired electron and 64% of the atoms' spin on one Rh, its 6 nearest O (at first 2.00 to 2.09 Å away) move by 0.1 to 0.3 Å outwards.", "With self-interaction taken out, the study in r²SCAN traps a hole 1.07 eV from the valence-band top, at a charge of −2. Methods can differ by half an eV or more on such a carrier, even on one structure.", "At a charge of +1 at least one starting structure didn't settle, or rearranged the whole cell, and is left out. At a charge of −1 or above, the vacancy's holes can bond the anions around it in many ways. So further starting structures brought those anions together, or moved one towards the empty site. The most promising new structures, if any, were also relaxed in r²SCAN, and count where it finds them clearly lower. A still lower one isn't ruled out.", "The study in r²SCAN has these doubts, which the hybrid hasn't tested. With the Fermi level at the valence-band top, Ta on Rh's site and a distant vacancy of Ta together cost 1.8 eV less, so there this vacancy may turn into such a pair."]}, "run_times": {"this_property": ["Our DFT code, r²SCAN single point (14 atoms, 48 k-points): 13 s on 4 vCPUs (Intel Xeon).", "Our DFT code, HSE06 single point with band energies (14 atoms, 48 k-points, bands at 3 k-points): 2.2 min on 16 vCPUs (Intel Xeon).", "Our DFT code, r²SCAN single point with band energies (14 atoms, 162 k-points, bands at 4 k-points): 22 s on 4 vCPUs (Intel Xeon).", "Our DFT code, r²SCAN DFPT Γ-point phonons, permittivity and Born charges with their ground state (14 atoms, 96 k-points, further k-points of its own for the field's response): 52 s on 16 vCPUs (AMD EPYC).", "pydefect, finite-size charge corrections, 33 runs: 2 to 4 s each on 4 vCPUs, summing to 92 s.", "Its runs, timed or not, include those on the perfect crystal, and the semilocal search for the defect's structures."]}}